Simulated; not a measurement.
{"formula": "Sc4BiAs2", "space_group": "Cmcm", "property": "electric field gradients and quadrupole couplings", "method": {"name": "r²SCAN", "program": "dft", "known_error": "In our tests on 74 crystals, 83 quadrupole couplings of various elements lay typically 10% from the measured ones, and within 25% four times in five, though small ones can be far off."}, "notes": ["The gradients are for atoms at rest. Vzz is the tensor's principal value of largest size. A coupling is the size of eQVzz/h, for the isotope's tabulated quadrupole moment Q (Stone, IAEA, INDC(NDS)-0833, 2021, and for Bi arXiv:2503.19488). A site's number counts its element's sites in the structure's order. The gradients are calculated with harder PAW data than usual, which can change the gradients at elements other than Bi by about a tenth.", "Spin–orbit coupling is left out, which can move the gradients at and beside Bi. In our tests it moved some heavy elements' by next to nothing, and Bi's in Bi₂Se₃ by over half."], "caution": "Some of these results are doubtful; see the notes after them.", "structure": {"cell": {"a": 3.96, "b": 12.677, "c": 12.894}, "sites": [["Sc", "4a", 0, 0, 0], ["Sc", "4c", 0, 0.4308, 0.25], ["Sc", "8f", 0, 0.2612, 0.6203], ["Bi", "4c", 0, 0.1068, 0.25], ["As", "8f", 0, 0.3666, 0.0562]], "relaxed_in": "r²SCAN", "starting_structure": "a calculated one from the Alexandria database"}, "values": {"sites": {"Sc1": {"Vzz_1e21_V_per_m2": 5.79, "asymmetry": 0.07, "isotope": "45Sc", "quadrupole_coupling_size_MHz": 30.8, "highest_NQR_line_MHz": 6.6}, "Sc2": {"Vzz_1e21_V_per_m2": -2.5, "asymmetry": 0.78, "isotope": "45Sc", "quadrupole_coupling_size_MHz": 13.3, "highest_NQR_line_MHz": 2.67}, "Sc3": {"Vzz_1e21_V_per_m2": -1.97, "asymmetry": 0.26, "isotope": "45Sc", "quadrupole_coupling_size_MHz": 10.5, "highest_NQR_line_MHz": 2.23}, "Bi": {"Vzz_1e21_V_per_m2": -22.3, "asymmetry": 0.58, "Vzz_axis": "along a", "isotope": "209Bi", "quadrupole_coupling_size_MHz": 227, "highest_NQR_line_MHz": 36.8}, "As": {"Vzz_1e21_V_per_m2": -2.08, "asymmetry": 0.23, "isotope": "75As", "quadrupole_coupling_size_MHz": 15.7, "highest_NQR_line_MHz": 7.91}}}, "ground_state": {"method": "r²SCAN", "program": "dft", "energy_above_hull_meV_per_atom": 42, "magnetic_order": "none"}, "notes_on_the_results": {"notes": ["By Löwdin's projections, Bi's p orbital along the axis of Vzz holds 1.38 electrons, and the two across it 1.36 each on average. These counts move charge from anions to cations, so they compare only between sites with like neighbours, and to about 0.03 electron. In our tests an imbalance of under 0.2 electron followed the gradient poorly.", "At Sc1, Sc2, Sc3 and As, a coarser mesh of k-points may change the gradient by up to a quarter, or by 0.04 × 10²¹ V/m² where it is small."]}, "run_times": {"this_property": ["r²SCAN single point with electric field gradients, 2 runs (14 atoms, 800 eV cutoff): 34 s (324 k-points) and 66 s (640 k-points) on 16 vCPUs.", "r²SCAN single point (14 atoms, 324 k-points): 18 s on 16 vCPUs (AMD EPYC).", "Together these used 31 vCPU-minutes."]}}